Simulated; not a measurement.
{"formula": "Ti3MnAl3Ge2", "space_group": "P-62m", "property": "orbital make-up of the electronic states", "method": {"name": "r²SCAN, with Löwdin's projections of the states", "program": "our DFT code", "known_error": "In our tests on 61 crystals, our DFT code and VASP agreed within 0.05 eV on a centre and 1 point on a share nine times in ten, but another choice of orbitals often changes a share by 10 to 60% of itself, and typically moves a centre by 0.1 eV, or by 0.3 for an early metal's d and 0.7 for a metal's p."}, "notes": ["Our DFT code projects the states on free atoms' orbitals, made orthogonal by Löwdin's method, and our own script averages over energy, so counts and shares are approximate.", "A shell's centre is the mean energy of the middle 80% of its filled states, over all its element's atoms, and its marks are the means around their 10% and 90% points. Its count includes its share of the bonds, so a formally empty shell has one too.", "Energies are from the Fermi level, and states are counted down to −12 eV, or −17 for Ti 3d, Al 3p, Ge 4s and Ge 4p. A shell may have gaps between its marks, so its centre is a mean and needn't be a level. Weight in a distant band can pull a mark far out, and the centre too.", "Densities of states are of both spins, and are converged to about 5%, except beside narrow peaks and in dips. Those at the Fermi level are averaged over about 0.1 eV, so beside a steep edge they take in its tail.", "The rest of the states lies in shells that aren't named, such as most elements' outer s, or in no orbital, as between the atoms. Most metals' empty p shells aren't projected on, so their neighbours' counts and shares take in part of that weight.", "The remaining notes are on the crystal's structure and ground state.", "r²SCAN can give a metal moments that are too large, or that the real one lacks, and can choose the wrong order."], "structure": {"cell": {"a": 6.456, "c": 3.858}, "sites": [["Ti", "3f", 0.4006, 0, 0], ["Mn", "1a", 0, 0, 0], ["Al", "3g", 0.7617, 0, 0.5], ["Ge", "2d", "1/3", "2/3", 0.5]], "relaxed_in": "r²SCAN", "starting_structure": "a calculated one from the Alexandria database"}, "values": {"filled_shells": {"Ti 3d": {"electrons_per_atom": 2.9, "centre_eV": -2.03, "lower_mark_eV": -5.0, "upper_mark_eV": -0.5}, "Mn 3d": {"electrons_per_atom": 6.1, "centre_eV": -1.95, "lower_mark_eV": -3.6, "upper_mark_eV": -0.7}, "Al 3p": {"electrons_per_atom": 2.3, "centre_eV": -4.22, "lower_mark_eV": -9.4, "upper_mark_eV": -1.4}, "Ge 4s": {"electrons_per_atom": 1.3, "centre_eV": -9.89, "lower_mark_eV": -11.5, "upper_mark_eV": -4.9}, "Ge 4p": {"electrons_per_atom": 3.2, "centre_eV": -3.94, "lower_mark_eV": -6.9, "upper_mark_eV": -1.7}}, "states_at_the_fermi_level_per_eV_per_atom": 0.34, "mean_states_per_eV_per_atom_in_ranges_from_the_fermi_level": {"−1.5 to 0 eV": 0.58, "−0.3 to 0 eV": 0.25, "0 to 0.3 eV": 0.84, "0 to 1.5 eV": 0.87}, "shares_at_the_fermi_level_percent": {"Ti 3d": 65, "Mn 3d": 14, "Al 3p": 8, "Ge 4p": 3, "the rest": 9}, "states_at_the_fermi_level_per_eV_per_atom_of_its_element": {"Ti 3d": 0.66, "Mn 3d": 0.43, "Al 3p": 0.086, "Ge 4s": 0.004, "Ge 4p": 0.052}}, "ground_state": {"method": "r²SCAN", "program": "our DFT code", "energy_above_hull_meV_per_atom": 121, "magnetic_order": "antiferromagnetic"}, "notes_on_the_results": {"notes": ["Within 1.5 eV of the Fermi level the density of states, per eV and atom and averaged over about 0.1 eV, is highest (1.40) at +1.20 eV. It stays above half of that from +0.53 to +1.38 eV. Within 1.5 eV of the Fermi level it is lowest (0.18) at −0.65 eV."]}, "run_times": {"this_property": ["Our DFT code, r²SCAN single point with density of states (18 atoms, 245 k-points, 1,296-point k-mesh for the density of states, spin-polarised): 54 s on 16 vCPUs (AMD EPYC)."]}}